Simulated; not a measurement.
{"formula": "MgF2", "space_group": "P4_2/mnm", "property": "self-trapping of a carrier as a small polaron", "of": {"carrier": "electron"}, "method": {"name": "r²SCAN supercell at one k-point, searched from several distortions in PBEsol, with the carrier's self-interaction avoided by taking its energy from an orbital of the distorted, neutral cell and its forces from a run with a twentieth of it", "program": "VASP 6.6.1, with our DFT code for the permittivities", "known_error": "In 34 cases in oxides and halides, of which only three were free holes, it agreed with measurement on whether a carrier traps itself."}, "notes": ["A starting distortion around a single atom was calculated for Mg, and for no other element.", "The remaining notes are on the crystal's structure and ground state.", "The gap of a halide in r²SCAN is typically 25 to 35% too narrow, by our tests."], "structure": {"cell": {"a": 4.622, "c": 3.046}, "sites": [["Mg", "2a", 0, 0, 0], ["F", "4f", 0.303, 0.303, 0]], "relaxed_in": "r²SCAN", "starting_structure": "a calculated one from the Materials Project"}, "values": {"trapping_energy_eV": 0.0}, "ground_state": {"method": "r²SCAN", "program": "our DFT code", "energy_above_hull_meV_per_atom": 0, "magnetic_order": "none"}, "notes_on_the_results": {"notes": ["The supercell has 78 atoms, and its images lie 9.7 Å apart. In that cell, at one mean-value k-point, away from Γ, VASP relaxed two starting distortions with PBEsol, in which none bound the electron, and then the likeliest of them with r²SCAN. In r²SCAN, at that k-point, the undistorted cell's lowest empty orbital is 58% on F and 42% on Mg, counting only what lies within spheres about the atoms, which would miss much of it if it is s-like.", "No self-trapped electron was found. From the likeliest starting structure it spread too far to count as localised in both functionals, even when the forces that it exerts on the atoms were artificially increased. So the trapping energy is given as 0. A large polaron, wider than the cell, isn't ruled out.", "The remaining notes are on the crystal's structure and ground state.", "The crystal's relaxation began in space group Pnnm with 6 atoms in the primitive cell, and ended within 0.03 Å of the higher symmetry of space group P4_2/mnm."]}, "run_times": {"this_property": ["Our DFT code, r²SCAN single point (6 atoms, 128 k-points): 4 s on 4 vCPUs (AMD EPYC).", "Our DFT code, r²SCAN DFPT Γ-point phonons, permittivity and Born charges with their ground state (6 atoms, 128 k-points, further k-points of its own for the field's response): 13 s on 4 vCPUs (AMD EPYC).", "pydefect, finite-size charge corrections: 3 s on 4 vCPUs (AMD EPYC)."]}}